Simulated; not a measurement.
{"series": "The hops that limit the travel of guests between the sites in zinc-blende GaAs, at the charge 0", "what_changes": "the guest", "about": "These values are gathered from the members' own records, and the series may have further members that aren't given here. A pair of members is compared in the methods that have both. The methods disagree on it if two put it in opposite orders, each by more than any stated margin, and it's otherwise too close to tell if one is within that margin. Signs are counted likewise. A percentage is null where the mean size is within the margin. Agreement between methods doesn't show that they're right.", "quantities": [{"quantity": "the migration volume, in Å³", "methods_and_checks": ["Plane-wave PAW DFT, from supercells' stresses, with each method on its own lattice. This kind missed its check against measurements. The main methods missed five measured migration volumes, all small, by 93% of their mean size on average. Only one was in a host with a gap, germanium, where r²SCAN has the right sign but over twice the size. No saddle's anisotropy was checked. A migration volume can depend on the supercell's size, mostly in oxides and Ge. In r²SCAN a larger supercell changed 13 of 77 migration volumes by over 10% and 0.5 Å³, with a median of 19% among those. Ten of them were among the 32 in oxides, and two among the five in Ge."], "members": [{"member": "an interstitial Ar", "r²SCAN": 4.8, "HSE06": 4.9, "PBEsol": 4.9}, {"member": "an interstitial Ge", "note": "The atom that moves most is As. In its lowest form the added Ge has taken a site of As, and the lattice nearby has made room for the As that it ousted.", "r²SCAN": -3.7, "HSE06": -3.9, "PBEsol": -1.9}, {"member": "an interstitial He", "r²SCAN": 2.8, "HSE06": 2.8, "PBEsol": 2.8}, {"member": "an interstitial Mo", "note": "By the search, a change of spin on the way could lower the barrier.", "r²SCAN": 18.8, "HSE06": 19.6, "PBEsol": 18.8}, {"member": "an interstitial N", "r²SCAN": 1.5, "HSE06": 2.1, "PBEsol": 3.3}, {"member": "an interstitial Ni", "r²SCAN": -2.0, "HSE06": -2.0, "PBEsol": -2.4}, {"member": "an interstitial O", "r²SCAN": 0.2, "HSE06": -0.1, "PBEsol": 0.6}, {"member": "an interstitial Pd", "r²SCAN": -4.7, "HSE06": -4.8, "PBEsol": -4.6}, {"member": "an interstitial Pt", "r²SCAN": -1.6, "HSE06": -1.7, "PBEsol": -1.8}, {"member": "an interstitial S", "r²SCAN": 3.2, "HSE06": 3.3, "PBEsol": 3.6}, {"member": "an interstitial Si", "note": "In its lowest form the added Si has taken a site of As, and the lattice nearby has made room for the As that it ousted.", "r²SCAN": -2.5, "HSE06": -2.4, "PBEsol": -2.1}, {"member": "an interstitial W", "note": "By the search, a change of spin on the way could lower the barrier.", "r²SCAN": 18.2, "HSE06": 18.7, "PBEsol": 18.0}, {"member": "an interstitial Zn", "note": "In its lowest form the added Zn has taken a site of Ga, and the atom between the sites is the Ga that it ousted.", "r²SCAN": 0.6, "HSE06": -0.1, "PBEsol": 0.5}], "agreement": {"margin": 0.7, "all methods": {"on_each_member's_sign": {"agree": 11, "disagree": 0, "too_close_to_tell": 2}, "on_each_pair's_order": {"agree": 67, "disagree": 0, "too_close_to_tell": 11}}, "HSE06 against r²SCAN": {"on_each_member's_sign": {"agree": 11, "disagree": 0, "too_close_to_tell": 2}, "on_each_pair's_order": {"agree": 71, "disagree": 0, "too_close_to_tell": 7}, "mean_difference": 0.0615, "mean_absolute_difference_as_percent_of_the_mean_size": 5.6, "mean_absolute_difference_in_changes_between_members_as_percent_of_their_mean_size": 5.7}, "PBEsol against r²SCAN": {"on_each_member's_sign": {"agree": 11, "disagree": 0, "too_close_to_tell": 2}, "on_each_pair's_order": {"agree": 67, "disagree": 0, "too_close_to_tell": 11}, "mean_difference": 0.315, "mean_absolute_difference_as_percent_of_the_mean_size": 9.1, "mean_absolute_difference_in_changes_between_members_as_percent_of_their_mean_size": 9.2}}}]}